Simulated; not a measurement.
{"step": "Si• + H₂ → Si–H + H", "site": "a dangling bond on Si, backed by three C", "place": "0.3 Å into the 4H-SiC from interface 2, 4H-SiC(1-100) under SiO₂", "stack": "SiO₂ on 4H-SiC(1-100)", "series": ["the step X• + H₂ → X–H + H (X is the site's own atom), at the dangling bonds in a stack of SiO₂ on 4H-SiC(1-100)"], "model": "The clean cell has 265 atoms and is 12.3 × 10.1 Å in the plane. It repeats 13 Å of 4H-SiC and 12 Å of amorphous SiO₂, with no vacuum. In the plane the 4H-SiC has r²SCAN's lattice constant (a = 3.078 Å). The film is one small, fully bonded network of about 2.2 g/cm³, which stands in for the glass. Interface 1 has seven Si–O, four C–Si and three C–O bonds to the film. Interface 2 has seven Si–O, five C–Si and two C–O bonds to the film. The cell is one of 48 networks that were annealed by switching bonds under a model of springs, with four H atoms on chosen sorts of site. The learned potential PET-MAD relaxed the lowest, and r²SCAN chose among eight for a low energy, a clean gap, a small field in the channel and a usual density. The cell was aged until 47 anneals and pushes with PET-MAD proposed nothing that r²SCAN put 0.01 eV lower. r²SCAN then relaxed its atoms and its period. A real interface has many local structures, and this is only one.", "method": "Plane-wave PAW DFT in our DFT code, with waves that fade out about a cutoff of 510 eV and end at 561, the one k-point (¼, ¼, ¼) and 0.01 eV of Gaussian smearing. A model of springs sketched routes for this step, with its possible partners and the sides from which they meet. PET-MAD and another learned potential followed those, and proposed 3 routes. The meta-GGA r²SCAN took a single point at each one's top, and relaxed the ends of each, with all atoms free in a fixed lattice. It ran a climbing-image nudged elastic band of five inner images on 1 of them. The screened hybrid HSE06 then relaxed that route's ends and band again. The values in the double range-separated hybrid HISS and the long-range corrected hybrid LC-ωPBE are single points on HSE06's structures. The values in r²SCAN+rVV10 and the GGA RPBE are single points on r²SCAN's structures. The periodic images of each stage's fitted dipole are removed by this study's own model of layered dielectrics. Every functional's start, top and end were solved with a search for lower electronic states. This is one step at one site of one model, and another mechanism can be lower. The energies have no vibrations, tunnelling or temperature.", "known_errors": "Against 10 measured activation energies of H₂'s reaction with dangling bonds and of the H's loss, with zero-point terms, HSE06 was 0.35 eV off on average (16% of their size). That missed our marks, but beat predicting no change between like cases. The others' mean misses were: HISS 0.36 eV (17%), r²SCAN 0.39 eV (18%). At the Si and Ge of a channel, its barriers counted from H₂ in the gas were on average 0.33 eV too low (21%), and its energies to free an H atom 0.48 eV too high (18%). Some of the measured barriers count from H₂ dissolved in the oxide, which could move that first error by 0.1 eV (6%) either way. Those are all in Si, SiGe, SiC or SiO₂, and no other material's, passivant's or step's energy was checked. In 162 cases drawn at random, a wider search from another seed found a top over 0.1 eV lower in r²SCAN for 11, by up to 1.05 eV (65% of its barrier). In 124 cases, VASP's r²SCAN barrier on the same structures differed by 0.01 eV on average (0.9%). A site alone was relaxed once from the clean stack's structure, with no search for lower forms. ", "notes": ["In HSE06 the end lies under 0.03 eV below the top, and so is hardly a minimum.", "In r²SCAN the end reacted as it relaxed, so it was relaxed again with H266–H267 held apart, at about a learned potential's distance. It is no minimum, and energies that count from it depend on that distance.", "In r²SCAN the program warned that the band's barrier is doubtful.", "In r²SCAN no point of the path is higher than its end, which stands for the top."], "conventions": "The reaction energy is the end's less the start's. Each is this route's own local minimum, with the reactants or the products side by side, and their lowest form can lie well under it. Atoms keep their numbers in the clean stack, but for added ones and the site's own H, which follow those, and z runs across the layers. Each near atom is given in one periodic image, so a bond may cross the cell's edge. An IAO charge is an atom's charge in our DFT code's intrinsic atomic orbitals.", "bonds_in_HSE06": {"broken": ["H266–H267"], "formed": ["Si7–H266"]}, "barrier_eV": {"HSE06": 0.74, "HISS": 0.7, "LC-ωPBE": 0.69, "r²SCAN": 0.75, "r²SCAN+rVV10": 0.74, "RPBE": 0.92}, "reverse_barrier_eV": {"HSE06": 0.01, "HISS": 0.04, "LC-ωPBE": 0.05, "r²SCAN": 0.0, "r²SCAN+rVV10": 0.0, "RPBE": 0.0}, "reaction_energy_eV": {"HSE06": 0.73, "HISS": 0.66, "LC-ωPBE": 0.64, "r²SCAN": 0.75, "r²SCAN+rVV10": 0.74, "RPBE": 0.92}, "eV over the neutral dangling bond alone and H₂ in the gas": {"start": {"HSE06": 0.18, "HISS": 0.15, "LC-ωPBE": 0.19, "r²SCAN": 0.12, "r²SCAN+rVV10": 0.01, "RPBE": 0.41}, "top": {"HSE06": 0.92, "HISS": 0.84, "LC-ωPBE": 0.88, "r²SCAN": 0.87, "r²SCAN+rVV10": 0.75, "RPBE": 1.33}, "end": {"HSE06": 0.91, "HISS": 0.81, "LC-ωPBE": 0.83, "r²SCAN": 0.87, "r²SCAN+rVV10": 0.75, "RPBE": 1.33}}, "eV over the neutral passivated site alone and a free H atom": {"start": {"HSE06": -0.58, "HISS": -0.51, "LC-ωPBE": -0.46, "r²SCAN": -0.75, "r²SCAN+rVV10": -0.83, "RPBE": -0.62}, "top": {"HSE06": 0.16, "HISS": 0.18, "LC-ωPBE": 0.23, "r²SCAN": -0.01, "r²SCAN+rVV10": -0.09, "RPBE": 0.3}, "end": {"HSE06": 0.16, "HISS": 0.15, "LC-ωPBE": 0.18, "r²SCAN": -0.01, "r²SCAN+rVV10": -0.09, "RPBE": 0.3}}, "reaction_energy_between_the_separated_parts_eV": {"HSE06": 0.76, "HISS": 0.66, "LC-ωPBE": 0.65, "r²SCAN": 0.87, "r²SCAN+rVV10": 0.84, "RPBE": 1.03}, "agreement_of_the_functionals": {"spread_of_the_barrier": "0.23 eV, or 31% of HSE06's barrier", "all_give_the_reaction_energy_one_sign": true}, "paths": {"HSE06": {"distance_along_it_angstrom": [0.0, 0.34, 0.72, 1.07, 1.44, 1.82, 2.07], "uncorrected_energy_eV": [0.0, 0.01, 0.05, 0.14, 0.42, 0.74, 0.73], "lengths_angstrom": {"Si7–H266": [2.91, 2.6, 2.34, 2.12, 1.76, 1.51, 1.48], "H266–H267": [0.74, 0.74, 0.75, 0.76, 0.9, 1.43, 1.72]}}, "r²SCAN": {"distance_along_it_angstrom": [0.0, 0.33, 0.66, 1.03, 1.38, 1.72, 2.09], "uncorrected_energy_eV": [0.0, 0.01, 0.04, 0.13, 0.36, 0.71, 0.75], "lengths_angstrom": {"Si7–H266": [2.9, 2.6, 2.35, 2.11, 1.78, 1.53, 1.48], "H266–H267": [0.74, 0.74, 0.75, 0.76, 0.89, 1.37, 1.82]}}}, "hydrogen's_vibrations_in_r²SCAN": {"moving_atoms_with_all_others_held": ["H266", "H267"], "harmonic_modes_per_cm": {"start": [166, 252, 267, 355, 421, 4424], "top": [218, 251, 379, 759, 811, 2153], "end": [218, 251, 379, 759, 811, 2153], "H₂ in the gas": [4437]}, "zero_point_energy_to_add_eV": {"barrier": {"H": -0.081, "D": -0.058}, "top_over_H₂_in_the_gas": {"H": 0.01, "D": 0.01}, "reverse_barrier": {"H": 0.0, "D": 0.0}, "reaction_energy": {"H": -0.081, "D": -0.058}}}, "rates": {"about": "Estimates as (kT/h) exp(−barrier/kT), with any zero-point term above, and with no entropy or tunnelling. They are for atoms that already lie as at that end, so the supply of a reactant isn't in them. A barrier under 0.15 eV has none, nor has a path with no top between its ends, or an end that is held or that lies over a dip. The isotope ratio is from the harmonic partition functions of the modes above. An error of 0.1 eV is a factor of 18 at 125 °C, and of 6 at 400 °C.", "forward at 125 °C": {"log10_per_second": {"HSE06": 4.6, "HISS": 5.1, "LC-ωPBE": 5.2}, "spread_in_decades": 0.6}, "forward at 400 °C": {"log10_per_second": {"HSE06": 8.2, "HISS": 8.5, "LC-ωPBE": 8.6}, "spread_in_decades": 0.4}}, "electrons_in_HSE06": {"gap of 4H-SiC, eV": 3.13, "start": {"iao_charges": {"H266": 0.0, "H267": 0.0, "Si7": 0.78}, "hirshfeld_spins": {"Si7": 0.54}, "localised orbitals over the valence edge of 4H-SiC": [{"eV": 1.15, "spin": "up", "filling": 1.0, "largest_shares": {"Si7": 0.46, "C22": 0.08}}, {"eV": 3.35, "spin": "down", "filling": 0.0, "largest_shares": {"Si7": 0.33}}]}, "top": {"iao_charges": {"H266": -0.09, "H267": 0.0, "Si7": 0.9}, "hirshfeld_spins": {"H267": 0.66, "Si7": 0.1}, "localised orbitals over the valence edge of 4H-SiC": [{"eV": 0.18, "spin": "up", "filling": 1.0, "largest_shares": {"H267": 0.49, "H266": 0.16, "Si7": 0.09}}, {"eV": 4.18, "spin": "down", "filling": 0.0, "largest_shares": {"H267": 0.16, "Si7": 0.06, "H266": 0.04, "C8": 0.02}}]}, "end": {"iao_charges": {"H266": -0.09, "H267": 0.0, "Si7": 0.9}, "hirshfeld_spins": {"H267": 0.73}, "localised orbitals over the valence edge of 4H-SiC": [{"eV": -0.33, "spin": "up", "filling": 1.0, "largest_shares": {"H267": 0.2, "H266": 0.05, "C150": 0.05, "O210": 0.04}}, {"eV": -0.32, "spin": "up", "filling": 1.0, "largest_shares": {"H267": 0.24, "H266": 0.06}}]}}, "ends_in_HSE06": {"start": [{"atom": "H266", "bonds_angstrom": {"H267": 0.742}}, {"atom": "H267", "bonds_angstrom": {"H266": 0.742}}, {"atom": "Si7", "bonds_angstrom": {"C10": 1.861, "C22": 1.87, "C8": 1.878}, "bond_angles_degrees": [110.1, 110.8, 115.9]}], "end": [{"atom": "H266", "bonds_angstrom": {"Si7": 1.48}}, {"atom": "H267", "bonds_angstrom": {}}, {"atom": "Si7", "bonds_angstrom": {"H266": 1.48, "C10": 1.858, "C22": 1.873, "C8": 1.889}, "bond_angles_degrees": [106.7, 107.0, 108.9, 109.1, 109.5, 115.2]}]}, "near_atoms_in_HSE06_angstrom": {"start": {"H267": [0.14, -0.44, 0.14], "H266": [-0.02, 0.24, -0.12], "O241": [-1.74, 1.92, -0.6], "O206": [-1.09, -1.69, -1.95], "O265": [1.22, -1.84, 1.78], "Si7": [-0.39, 1.47, 2.49], "O205": [1.52, -1.4, -2.04], "O197": [1.73, 1.27, -1.98], "O240": [2.77, 0.95, 0.9], "O224": [-1.93, -1.65, 1.82], "C10": [1.18, 0.82, 3.25], "Si9": [1.18, -1.07, 3.25], "Si168": [-1.6, 3.4, 0.09], "O252": [-0.33, 3.66, 1.07], "C22": [-1.98, 0.83, 3.23], "Si1": [2.67, 1.58, 2.4], "Si21": [-1.93, -1.02, 3.32], "C8": [-0.37, 3.35, 2.48], "Si4": [-3.5, 1.46, 2.28], "Si33": [1.16, 1.49, 5.03], "Si23": [-1.9, 4.05, 3.3], "Si38": [-1.94, 1.5, 5.01]}, "top, those over 0.1 Å from the start": {"H267": [0.0, 0.0, 0.0], "H266": [-0.29, 0.96, 1.02]}, "end, those over 0.1 Å from the start": {"H267": [-0.01, -0.22, -0.11], "H266": [-0.32, 1.02, 1.04]}}, "run_times": ["r²SCAN relaxation in our DFT code (265 atoms): 40 s on 16 vCPUs (AMD EPYC).", "r²SCAN single point with a search for lower states in our DFT code, 4 runs (264 to 266 atoms): 95 to 348 s each on 16 vCPUs (AMD EPYC, Intel Xeon).", "sketches of the reaction's routes from a model of springs: 3 s on 2 vCPUs (Intel Xeon).", "searches for saddles and their ends with a learned potential, and not DFT (266 atoms): 15 s on one shared H100.", "r²SCAN single point in our DFT code, 3 runs (266 atoms): 62 to 102 s each on 16 vCPUs (AMD EPYC, Intel Xeon, Intel Xeon 6975P-C).", "r²SCAN relaxation of a reaction's end in our DFT code, 10 runs (264 to 266 atoms): 133 to 951 s each on 16 vCPUs (AMD EPYC, Intel Xeon, Intel Xeon 6975P-C).", "search of the reaction's routes with the learned potential PET-MAD (266 atoms): 960 s on 16 vCPUs (AMD EPYC).", "r²SCAN elastic band in our DFT code (266 atoms): 1,467 s on 16 vCPUs (Intel Xeon).", "HSE06 relaxation in our DFT code (265 atoms): 244 s on 16 vCPUs (AMD EPYC).", "HSE06 single point with a search for lower states in our DFT code (265 atoms): 29 s on one H200.", "HSE06 relaxation of a reaction's end in our DFT code, 3 runs (264 to 266 atoms): 557 to 980 s each on 16 vCPUs (AMD EPYC, Intel Xeon).", "HSE06 elastic band in our DFT code (266 atoms): 4,834 s on 32 vCPUs (AMD EPYC 9755).", "HSE06 single point with a search for lower states in our DFT code, 3 runs (266 atoms): 602 to 1,343 s each on 32 vCPUs (AMD EPYC, Intel Xeon).", "HSE06 single point with a search for lower states in our DFT code (264 atoms): 29 s on one H100.", "HISS single point with a search for lower states in our DFT code, 3 runs (266 atoms): 728 to 1,449 s each on 32 vCPUs (AMD EPYC 9755, Intel Xeon).", "HISS single point with a search for lower states in our DFT code, 2 runs (264 to 265 atoms): 43 to 60 s each on one H100.", "RPBE single point with a search for lower states in our DFT code, 4 runs (264 to 266 atoms): 102 to 223 s each on 16 vCPUs (AMD EPYC, Intel Xeon).", "r²SCAN+rVV10 single point with a search for lower states in our DFT code, 4 runs (264 to 266 atoms): 130 to 271 s each on 16 vCPUs (AMD EPYC, Intel Xeon).", "LC-ωPBE single point with a search for lower states in our DFT code, 3 runs (266 atoms): 1,453 to 2,435 s each on 32 vCPUs (AMD EPYC, Intel Xeon).", "LC-ωPBE single point with a search for lower states in our DFT code, 2 runs (264 to 265 atoms): 68 to 78 s each on one H100.", "r²SCAN displacements of hydrogen in our DFT code, 2 runs (266 atoms): 570 to 748 s each on 16 vCPUs (Intel Xeon)."]}